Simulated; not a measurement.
{"title": "the first reaction of Cl₂ near the C–Si back bond of (*Si)₂(*SiCl)CCl, on Si(100)-(2×1), with one Cl on each dimer atom", "sort": "an etchant's first reaction at a bond", "process": "chemical etching, by neutral molecules or atoms in a vacuum, with no ions, light or solvent", "equation": "the surface + Cl₂(g) → Cl (held as an anion, with a Bader charge of -0.6, near the surface but with no covalent bond to it) + Cl (on a further Si50 and a further Si53), with the surface's Si50–Si53 parted", "notation": "A star marks an atom that is bound to the rest of the solid, a dot a dangling bond, and (g) one molecule or atom in the gas.", "surface": "Si(100)-(2×1), with one Cl on each dimer atom. C took the place of the reacting Si atom.", "molecules": ["Cl₂, chlorine"], "method": {"slab": "The slab was cut from the bulk crystal, with 7 atomic layers and an H-capped back. The lowest 2 layers and their H are held. For this record DFT relaxed all but the 32 held atoms of the slab's 80 (Si₅₅CH₁₆Cl₈), in a periodic cell of 10.87 by 10.87 Å at 90° (1.18 nm²) that is 27.5 Å high. The cell's sides and the held atoms' places were set beforehand, with our DFT code, another plane-wave PAW code.", "dft": "Plane-wave PAW DFT in VASP 6.6.1, with a cutoff of 500 eV, a 2×2 mesh of k-points shifted from Γ by 0.5 and 0.5 of a step, Gaussian smearing of 0.01 eV and a dipole correction. Each gas is one molecule in a box, at the same cutoff. The PAW datasets are VASP's C_GW_new, Cl_h, H_GW and Si, whose projectors are applied in real space on slabs. Structures were converged on r²SCAN+rVV10's own forces, to 0.03 eV/Å unless a doubt says otherwise, by our optimiser, in which a learned potential only chooses the next point. Each energy is then a single point from a fresh start, with its total moment held at a whole number. Where a closed shell on a slab had orbitals that polarise easily, or a narrow gap, a start with opposed moments was tried too, and a triplet if that won, if the gap was narrow or, in r²SCAN+rVV10, if one atom had filled and empty levels close together. A molecule with a small gap was tried at other total moments. Other methods began from r²SCAN+rVV10's moments, and on a slab kept an open shell's total. The lowest state is given, and that search can miss a lower one. The values in HSE06-D3(BJ), rev-vdW-DF2 and RPBE are such single points on r²SCAN+rVV10's structures, and not those methods' own minima or saddles. RPBE has no dispersion term, so can put a state that dispersion binds, as it does a large adsorbed molecule, far too high. Short launches in RPBE start each run, seed its spins, and print the charges of r²SCAN+rVV10's orbitals, which they then hold still. Their energies and forces, of which VASP can warn, aren't used. HSE06's exact exchange is on VASP's coarser grid (PRECFOCK = Fast), which by an estimate puts about 1% of such cases off by 0.02 to 0.05 eV, or over 10% of a small value.", "search": "Paths were searched with the potential PET-MAD (PET-MAD-S 1.6, learned from r²SCAN without spin), with D3(BJ) added. From 5 choices of reacting atoms it relaxed 96 poses with the bonds half made, tried to climb from 13 of them to saddles, and drove the bonds from 10 other starts, and found 12 paths, repeats included. The choices were of these sorts: end on; side on. 5 of the lowest paths were then tried in DFT. The record gives one that runs downhill from the gas if there is one, and otherwise the lowest, preferring those without side reactions. Each saddle has a negative curvature in DFT, and was followed down on both sides. A lower path, or another reaction altogether, may exist. Any barrier between the gas and the path's start wasn't searched for in DFT. Beside those counts, a second search from 30 new starts, with another learned potential, offered DFT two further paths. Paths that begin after some other reaction were refused.", "zero_point_terms": "They are harmonic, from the vibrations of 10 atoms at and around the reacting bonds, with all the others held. DFT's are from central differences of 0.03 Å, which soften the turning of an X–H, so that a free H₂'s or HF's reads up to about 200i cm⁻¹. "}, "known_errors": ["Where 17 saddles from the same search were set against experiments, mostly for small molecules on silicon and metals, r²SCAN+rVV10's energy from the gas was off by 0.38 eV on average (70% of their mean size), and too low in 16. Against seven measured activation energies of eliminations from silanes, halodisilanes and germanes in the gas, r²SCAN+rVV10 with zero-point terms was off by 0.18 eV on average (8%), and missed our mark on the changes between like reactions (0.28 eV off, or about 100% of their mean size). On those molecules ωB97M-V (7%) and CCSD(T) (5%) met our marks. The highest step of one atom's removal didn't predict the measured activation energies of eight whole etches of Si and SiO₂, and missed our mark. Three of those, all by halogens or their atoms, had a stage for which no path to a stable product was found, and the other five were off by 0.8 eV on average (about 80%). These checks, and any counts of repeated searches, are from calculations in our DFT code, another code. The quickest 26 of 28 steps that were searched afresh in both codes had the same sort of outcome, though in one a search found only a part of the path. Their r²SCAN+rVV10 barriers and other energies differed by a mean 0.018 eV (under 2%), and by at most 0.05 eV but for two reaction energies (0.13 and 0.28 eV), whose searches probably found different products. The other 2 weren't compared.", "In a random 44 steps with a whole barrier, a harder search from another seed moved that by a mean 0.04 eV (3%), and lowered no highest saddle by over 0.05 eV, but in two it found only a barrier 0.3 or 0.5 eV (5 or 48%) higher. Of eight with a partial or stray path, it lowered one by 1.05 eV (75% of those barriers' mean). Of 11 with no barrier, it gave a saddle in one. ", "Energies are electronic ones, extrapolated to no smearing, with no zero-point, thermal or entropy terms and no spin–orbit coupling. They hold for this slab and coverage, and the slab's size wasn't varied for this case.", "Only this bond was searched, so the etchant may react more easily at another. "], "doubts": ["Some of these results are doubtful; see the notes after them."], "reacting_bonds": {"mechanism_searched": "A search for the cleavage of just this bond found no path from the whole etchant and surface. So this one asked only for one Cl–Cl bond's parting beside it, and the equation tells what followed.", "how_the_search_began": "side on", "bonds_to_break": ["Cl81–Cl82"], "pairs_that_the_search_drew_together": ["C49–Cl81", "Si41–Cl82"], "bonds_free_to_break_or_stay": ["C49–Si41"]}, "outcome": "One saddle was found on the path.", "values": [{"quantity": "barrier", "definition": "The energy of the saddle less that of the path's start.", "eV": {"r²SCAN+rVV10": 0.75, "HSE06-D3(BJ)": 0.87, "rev-vdW-DF2": 0.63, "RPBE": 1.24}, "agreement": "The slab's 3 methods with dispersion span 0.24 eV, or 32% of r²SCAN+rVV10's value.", "zero_point_term_to_add_eV": {"r²SCAN+rVV10": -0.01}}, {"quantity": "saddle's energy from the gas", "definition": "The energy of the saddle less that of the reactants apart. It's negative where the saddle lies below the gas's level.", "eV": {"r²SCAN+rVV10": 0.54, "HSE06-D3(BJ)": 0.66, "rev-vdW-DF2": 0.44, "RPBE": 1.36}, "agreement": "The slab's 3 methods with dispersion agree on the sign, and span 0.22 eV, or 41% of r²SCAN+rVV10's value. RPBE, without dispersion, has the same sign as r²SCAN+rVV10.", "zero_point_term_to_add_eV": {"r²SCAN+rVV10": 0.01}}, {"quantity": "reverse barrier", "definition": "The energy of the saddle less that of the path's end.", "eV": {"r²SCAN+rVV10": 0.82, "HSE06-D3(BJ)": 0.71, "rev-vdW-DF2": 0.71, "RPBE": 0.57}, "agreement": "The slab's 3 methods with dispersion span 0.11 eV, or 13% of r²SCAN+rVV10's value.", "zero_point_term_to_add_eV": {"r²SCAN+rVV10": -0.02}}, {"quantity": "largest rise", "definition": "Each method's own largest rise from one state to a later one, between the reactants and the products, among the states that it calculated. In r²SCAN+rVV10 it's from the path's start to the saddle.", "eV": {"r²SCAN+rVV10": 0.75, "HSE06-D3(BJ)": 0.87, "rev-vdW-DF2": 0.63, "RPBE": 1.36}, "agreement": "The slab's 3 methods with dispersion span 0.24 eV, or 32% of r²SCAN+rVV10's value.", "zero_point_term_to_add_eV": {"r²SCAN+rVV10": -0.01}}, {"quantity": "adsorption energy", "definition": "The energy of the path's start less that of the reactants apart. It's negative where the gas binds, before it reacts. Only places near the reacting sites were searched.", "eV": {"r²SCAN+rVV10": -0.2, "HSE06-D3(BJ)": -0.21, "rev-vdW-DF2": -0.19, "RPBE": 0.12}, "agreement": "The slab's 3 methods with dispersion agree on the sign, and span 0.02 eV, or 10% of r²SCAN+rVV10's value. RPBE, without dispersion, has the opposite sign to r²SCAN+rVV10.", "zero_point_term_to_add_eV": {"r²SCAN+rVV10": 0.01}}, {"quantity": "reaction energy", "definition": "The energy of the path's end less that of the reactants apart. It's negative where the step releases energy. The product is the minimum in which this path ends, and may not be the lowest.", "eV": {"r²SCAN+rVV10": -0.28, "HSE06-D3(BJ)": -0.05, "rev-vdW-DF2": -0.27, "RPBE": 0.79}, "agreement": "The slab's 3 methods with dispersion agree on the sign, and span 0.23 eV, or 82% of r²SCAN+rVV10's value. RPBE, without dispersion, has the opposite sign to r²SCAN+rVV10.", "zero_point_term_to_add_eV": {"r²SCAN+rVV10": 0.03}}], "rate_constants": {"about": "log₁₀ of rates in s⁻¹ over one saddle at one site, by harmonic transition-state theory. Each takes its method's energies, and r²SCAN+rVV10's quantum vibrations of the atoms that the zero-point terms cover, with those under 50 cm⁻¹ raised to that. The spread is that of the methods with dispersion. It isn't the whole error, since tunnelling, other paths, anharmonic motion and the other atoms' entropy are left out. None is given where a barrier is too low for the theory, or from a molecule that the method binds by under 3kT. They haven't been checked against measurements, and aren't rates of growth or etching.", "tables": [{"of": "From the gas over the saddle. It's for a free site and an ideal gas at 1 Torr, and holds while adsorbed molecules mostly desorb again. None is given where they would mostly fill the site.", "rates": [{"celsius": 25, "log10_per_second": {"r²SCAN+rVV10": -7.5, "HSE06-D3(BJ)": -9.5, "rev-vdW-DF2": -5.8, "RPBE": -21.2}, "spread_in_decades": 3.7}, {"celsius": 250, "log10_per_second": {"r²SCAN+rVV10": -3.2, "HSE06-D3(BJ)": -4.4, "rev-vdW-DF2": -2.2, "RPBE": -11.1}, "spread_in_decades": 2.2}, {"celsius": 600, "log10_per_second": {"r²SCAN+rVV10": -0.8, "HSE06-D3(BJ)": -1.5, "rev-vdW-DF2": -0.2, "RPBE": -5.5}, "spread_in_decades": 1.3}]}, {"of": "From the path's start over the saddle. The molecule can desorb instead, so this doesn't rank gases by how readily they react.", "rates": [{"celsius": 25, "log10_per_second": {"r²SCAN+rVV10": -0.9, "HSE06-D3(BJ)": -3.1, "rev-vdW-DF2": 0.9, "RPBE": null}, "spread_in_decades": 4.0}, {"celsius": 250, "log10_per_second": {"r²SCAN+rVV10": 4.4, "HSE06-D3(BJ)": 3.2, "rev-vdW-DF2": 5.5, "RPBE": null}, "spread_in_decades": 2.3}]}, {"of": "Backwards from the path's end over the saddle. ", "rates": [{"celsius": 25, "log10_per_second": {"r²SCAN+rVV10": -0.9, "HSE06-D3(BJ)": 1.0, "rev-vdW-DF2": 1.0, "RPBE": 3.3}, "spread_in_decades": 1.9}, {"celsius": 250, "log10_per_second": {"r²SCAN+rVV10": 5.0, "HSE06-D3(BJ)": 6.1, "rev-vdW-DF2": 6.1, "RPBE": 7.4}, "spread_in_decades": 1.1}, {"celsius": 600, "log10_per_second": {"r²SCAN+rVV10": 8.2, "HSE06-D3(BJ)": 8.8, "rev-vdW-DF2": 8.8, "RPBE": 9.6}, "spread_in_decades": 0.6}]}]}, "states": {"about": "All of these are r²SCAN+rVV10's, unless a key names another method. An atom's number is its place in the cell, and a bonded neighbour is any atom within about 1.3 times the sum of the covalent radii, which at a saddle can be a mere contact. Energies count from the surface before the step, with any arriving gas far away. An imaginary wavenumber is from DFT's curvature along a direction that the optimiser's model gave, so its size is roughly a lower limit. A slab's gap and edges are those of the whole thin slab at its k-points, surface states and underside included, so they aren't the material's own. Those points omit Γ, so they can overstate even the slab's gap, and serve only to compare states. Where a molecule has no bound empty level, its LUMO is a state of its box. The dipole is the whole cell's, and is positive where its positive end is on top. Bader's charges are left out where their basins were doubtful, and on a slab with covalent bonds between like atoms, where their signs can mislead. Hirshfeld's are on another scale, and are usually several times smaller. ", "in_order": [{"state": "the surface before the step", "is": "a minimum", "lengths_Å": {"C49–Si41": 1.97}, "bonded_neighbours_Å": {"Si41": "C49 1.97, Si37 2.33, Si34 2.40, Si50 2.41", "C49": "Cl73 1.83, Si48 1.97, Si41 1.97, Si52 2.03"}, "hirshfeld_charges_e": {"Si41": 0.08, "C49": -0.18}, "gap_eV": {"r²SCAN+rVV10": 1.45, "HSE06-D3(BJ)": 1.91}, "band_edges_from_the_vacuum_eV": {"r²SCAN+rVV10": {"highest_filled": -6.22, "lowest_empty": -4.77}, "HSE06-D3(BJ)": {"highest_filled": -6.53, "lowest_empty": -4.62}}, "dipole_e_Å": -0.64}, {"state": "the arriving gas", "is": "a molecule of Cl₂", "lengths_Å": {"Cl81–Cl82": 1.99}, "bonded_neighbours_Å": {"Cl81": "Cl82 1.99", "Cl82": "Cl81 1.99"}, "hirshfeld_charges_e": {"Cl81": 0.0, "Cl82": 0.0}, "homo_lumo_gap_eV": {"r²SCAN+rVV10": 3.5, "HSE06-D3(BJ)": 4.8}}, {"state": "the path's start", "is": "a minimum", "energy_eV": -0.2, "lengths_Å": {"Cl81–Cl82": 1.99, "C49–Cl81": 5.18, "Si41–Cl82": 5.87, "C49–Si41": 1.97}, "bonded_neighbours_Å": {"Si41": "C49 1.97, Si37 2.33, Si34 2.40, Si50 2.41", "C49": "Cl73 1.83, Si48 1.97, Si41 1.97, Si52 2.03", "Cl81": "Cl82 1.99", "Cl82": "Cl81 1.99"}, "hirshfeld_charges_e": {"Si41": 0.08, "C49": -0.18, "Cl81": 0.01, "Cl82": 0.01}, "gap_eV": {"r²SCAN+rVV10": 1.45, "HSE06-D3(BJ)": 1.91}, "dipole_e_Å": -0.64}, {"state": "the saddle", "is": "a saddle", "energy_eV": 0.54, "lengths_Å": {"Cl81–Cl82": 2.07, "C49–Cl81": 4.81, "Si41–Cl82": 3.92, "C49–Si41": 1.97}, "bonded_neighbours_Å": {"Si41": "C49 1.97, Si37 2.33, Si34 2.41, Si50 2.42", "C49": "Cl73 1.82, Si48 1.97, Si41 1.97, Si52 2.03", "Cl81": "Cl82 2.07", "Cl82": "Cl81 2.07"}, "hirshfeld_charges_e": {"Si41": 0.08, "C49": -0.18, "Cl81": -0.05, "Cl82": 0.02}, "gap_eV": {"r²SCAN+rVV10": 1.27, "HSE06-D3(BJ)": 1.81}, "dipole_e_Å": -0.68}, {"state": "the path's end", "is": "a minimum", "energy_eV": -0.28, "lengths_Å": {"Cl81–Cl82": 2.61, "C49–Cl81": 5.43, "Si41–Cl82": 3.82, "C49–Si41": 1.96}, "bonded_neighbours_Å": {"Si41": "C49 1.96, Si37 2.32, Si50 2.38, Si34 2.40", "C49": "Cl73 1.82, Si41 1.96, Si48 1.97, Si52 2.03", "Cl81": "none", "Cl82": "Si50 2.20, Si53 2.28"}, "hirshfeld_charges_e": {"Si41": 0.07, "C49": -0.18, "Cl81": -0.45, "Cl82": 0.1}, "gap_eV": {"r²SCAN+rVV10": 0.77, "HSE06-D3(BJ)": 1.17}, "dipole_e_Å": -1.42, "other_bonds_since_the_reactants": "Si50–Cl82 and Si53–Cl82 formed, and Si50–Si53 parted"}]}, "structures": {"about": "Positions in Å of the reacting groups and the atoms that hold them, with the vacuum along +z. The minima and saddles are r²SCAN+rVV10's. The slab is periodic in its plane, so two bonded atoms may be printed a cell apart.", "the path's start": "Si34 2.70 8.10 12.51; Si37 5.46 5.43 12.15; Si41 4.06 6.50 13.68; Si48 1.66 4.10 13.68; C49 3.22 4.94 14.53; Si50 5.84 7.56 14.91; Si52 4.65 3.51 14.78; Si53 7.63 5.94 14.92; Cl73 2.61 5.57 16.13; Cl81 2.65 7.28 19.11; Cl82 4.12 6.01 19.53", "the saddle": "Si34 2.70 8.10 12.52; Si37 5.45 5.43 12.18; Si41 4.04 6.49 13.70; Si48 1.64 4.10 13.68; C49 3.20 4.93 14.55; Si50 5.75 7.66 14.95; Si52 4.61 3.48 14.80; Si53 7.70 5.91 14.98; Cl73 2.55 5.53 16.14; Cl81 4.84 5.74 18.99; Cl82 5.79 6.10 17.19", "the path's end": "Si34 2.68 8.12 12.51; Si37 5.45 5.44 12.11; Si41 4.03 6.46 13.62; Si48 1.65 4.11 13.70; C49 3.23 4.94 14.54; Si50 5.45 7.91 14.86; Si52 4.65 3.51 14.80; Si53 7.91 5.64 14.90; Cl73 2.68 5.61 16.14; Cl81 5.58 7.68 18.59; Cl82 6.66 6.86 16.36"}, "notes_on_the_results": {"doubts": ["By the path's end, Si50–Si53 parted too. The search didn't ask for that, and the energies include it."]}, "run_times": ["r²SCAN+rVV10 relaxation in VASP, with the learned potential PET-MAD choosing the steps (80 atoms): 830 s on 16 vCPUs (Intel Xeon).", "r²SCAN+rVV10 single point in VASP, after a rough start in RPBE, 11 runs (80 to 82 atoms): 312 to 3,478 s each on 32 vCPUs (AMD EPYC, Intel Xeon).", "search for the step's paths with the learned potential PET-MAD and D3(BJ), 2 runs (82 atoms): 595 to 6,435 s each on 16 vCPUs (AMD EPYC, Intel Xeon).", "starts for a second search with the learned potential PET-MAD and D3(BJ), 2 runs (82 atoms): 107 to 336 s each on 8 vCPUs (AMD EPYC, Intel Xeon).", "searches for saddles and their ends with a learned potential, and not DFT, 2 runs (82 atoms): 75 to 223 s each on one shared H100.", "r²SCAN+rVV10 relaxation in VASP, with the learned potential PET-MAD choosing the steps, 7 runs (80 to 82 atoms): 237 to 1,266 s each on 32 vCPUs (AMD EPYC, Intel Xeon).", "r²SCAN+rVV10 relaxation of a molecule in VASP, with the learned potential PET-MAD choosing the steps (2 atoms): 92 s on 8 vCPUs (AMD EPYC).", "r²SCAN+rVV10 single point of a molecule in VASP, after a rough start in RPBE (2 atoms): 130 s on 8 vCPUs (AMD EPYC).", "r²SCAN+rVV10 search for saddles and their ends in VASP, with the learned potential PET-MAD choosing the steps, 2 runs (82 atoms): 24,980 to 86,555 s each on 32 vCPUs (AMD EPYC, Intel Xeon).", "search for the lowest product with the learned potential PET-MAD and D3(BJ) (82 atoms): 298 s on 16 vCPUs (AMD EPYC).", "rev-vdW-DF2 single point of a molecule in VASP, after a rough start in RPBE (2 atoms): 137 s on 8 vCPUs (AMD EPYC).", "RPBE single point of a molecule in VASP, after a rough start in RPBE (2 atoms): 50 s on 8 vCPUs (AMD EPYC).", "HSE06-D3(BJ) single point of a molecule in VASP, after a rough start in RPBE (2 atoms): 31 s on 8 vCPUs (AMD EPYC).", "rev-vdW-DF2 single point in VASP, after a rough start in RPBE, 6 runs (80 to 82 atoms): 300 to 1,069 s each on 16 vCPUs (AMD EPYC, Intel Xeon).", "RPBE single point in VASP, after a rough start in RPBE, 6 runs (80 to 82 atoms): 175 to 429 s each on 16 vCPUs (AMD EPYC, Intel Xeon).", "HSE06-D3(BJ) single point in VASP, after a rough start in RPBE, 6 runs (80 to 82 atoms): 1,298 to 11,706 s each on 32 vCPUs (AMD EPYC, Intel Xeon).", "r²SCAN+rVV10 force constants by finite differences in VASP, 6 runs (80 to 82 atoms): 4,217 to 6,446 s each on 32 vCPUs (AMD EPYC, Intel Xeon).", "r²SCAN+rVV10 force constants by finite differences in VASP (2 atoms): 271 s on 8 vCPUs (AMD EPYC).", "single points on a second search's paths with the learned potential PET-MAD and D3(BJ) (82 atoms): 47 s on 4 vCPUs (Intel Xeon).", "search for open lines to the bond with the learned potential PET-MAD and D3(BJ) (82 atoms): 288 s on 16 vCPUs (AMD EPYC).", "search for an intact product with the learned potential PET-MAD and D3(BJ) (82 atoms): 265 s on 16 vCPUs (AMD EPYC)."]}